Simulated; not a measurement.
{"material": "amorphous SiO₂/largely crystalline HfO₂ with an oxide layer of 75% Sc and 25% In", "family": "dipole layers between amorphous silica and largely crystalline hafnia", "design": {"dopant": "Sc", "codopant": "In", "share": 25}, "added_cations_1e14_per_cm2": {"In": 1.81, "Sc": 5.44}, "method": "Learned potentials made this structure. NEP89 quenched the two films, and PET-MAD relaxed them, and then, with every mass set to 25 u, melted the middle of the stack at 5000 K, held it at 3200 K for 4.5 ps, cooled it to 1400 K in 9 ps and then to 100 K, and relaxed it. r²SCAN at 500 eV (PAW, Γ point, dipole correction) then relaxed it for up to 12 steps, towards 0.12 eV/Å. Atoms tagged 0 stayed where the potentials put them, and those tagged 2 moved as one body. The undoped stacks' and crystalline oxides' values were calculated beforehand in the DFT code, with the same PAW files. A threshold shift is the vacuum step of a blank, which is the same stack with a layer of HfO₂, less this stack's.", "check_against_measurements": "This method missed its check: for six elements, differences between mean shifts were 0.32 V off, where 0.25 was allowed and predicting no change gives 0.44. That supports a large change's direction, and not its size. The other quantities are unchecked. No measured shift was compared for In. Measured with Sc alone, in other stacks: −0.05 V for a whole film of its oxide, with fixed charge taken out (Adachi et al., ECS Transactions 11(4), 157, 2007).", "limits": "There is no silicon channel, gate metal or fixed charge, and the layer was put at the interface by hand. The potentials have no explicit long-range electrostatics. PET-MAD's energies favour large dipoles more than r²SCAN's do, so it probably exaggerates differences between layers. The slab's free faces can set its gap. The melt's height is fixed by an assumed volume for each oxide, which the added thickness mostly repeats.", "note": "This is one small glass. Its step scatters from glass to glass by 0.6 to 1.2 V, depending on the layer, so only the mean of many is a prediction. A state's shares are as the DFT code divides it among the atoms, and another division would give other shares.", "zero_of_the_shifts": "The blank only adds HfO₂ to HfO₂, which should shift nothing, yet its vacuum step lies 0.26 ± 0.05 V from that of the stack with no layer, for an unknown cause. So the zero of these shifts is unsure by about that much, and those from the blank were mostly more negative than the measured ones. This layer's mean shift is negative from the blank and positive from the stack with no layer, so the calculation doesn't show which way it moves a threshold.", "threshold_shift_of_all_cells_V": {"mean": -0.006, "standard_error": 0.071, "cells": 124, "mean_from_the_stack_with_no_layer": 0.261}, "r2SCAN": {"vacuum_step_hafnia_less_silica_eV": -2.111, "slab_gap_eV": 3.925, "highest_filled_state_shares": {"O": 0.95, "Si": 0.02, "Hf": 0.0, "Sc": 0.02, "In": 0.01}, "lowest_empty_state_shares": {"O": 0.45, "Si": 0.02, "Hf": 0.22, "Sc": 0.26, "In": 0.06}, "threshold_shift_V": 0.334, "largest_force_left_eV_per_angstrom": 0.705, "dopants": {"In": {"effective_coordination_number": 4.59, "oxygen_bond_angstrom": 2.102, "share_of_its_oxygens_on_Si": 0.6, "share_of_its_oxygens_on_Hf": 0.5}, "Sc": {"effective_coordination_number": 4.4, "oxygen_bond_angstrom": 2.05, "share_of_its_oxygens_on_Si": 0.52, "share_of_its_oxygens_on_Hf": 0.52}}, "Si_O_Si_bridges": 39, "oxygens_on_one_Si": 18, "O_O_bonds": 0}, "structure_from_the_learned_potentials": {"cell_angstrom": [10.5, 10.5, 29.0], "elements": "O O Si O Si Si Si O O O O Si O O O O O O O Si O Si O Si O Si Si O O Si O Si O O O O O Si O O Si O Si Si O O Si O O O O Si Si O O O Si O Si O O O O O O O O Si O Si Si O O O O O Hf O O Hf Hf Hf O O Hf O O O O O Hf O O Hf Hf Hf Hf O O O O O Hf O Hf O O O Hf O O O O O O O Hf Hf Hf Hf Hf O Hf Hf O O O O O O Hf O O Hf O O O Hf O O Hf O O O Sc O O Sc O O Sc Sc In O O O O O O O O Sc Sc In", "tags": "10101110010010010110101010010010010000111011101000000100111001110110001011212111111121122221121212111121122121122222111111212111111121111221111111111111111111111111", "positions_angstrom": [[3.789, 1.386, 10.02], [4.858, 1.587, 7.611], [5.02, 6.957, 9.517], [4.294, 5.002, 6.689], [1.042, 4.088, 11.051], [3.268, 1.861, 11.507], [1.96, 8.061, 13.588], [9.667, 4.363, 6.093], [8.791, 8.791, 8.237], [6.017, 6.186, 15.5], [9.619, 6.216, 7.757], [8.195, 3.984, 6.714], [5.926, 2.239, 14.831], [8.882, 0.385, 5.142], [7.023, 5.058, 6.358], [10.424, 3.789, 9.913], [2.601, 3.229, 5.877], [5.532, 10.08, 13.699], [8.22, 2.73, 10.806], [2.325, 1.642, 5.978], [2.501, 7.566, 12.149], [7.65, 1.052, 5.988], [5.864, 4.484, 13.481], [9.894, 7.629, 8.493], [8.219, 8.013, 11.833], [5.708, 5.776, 6.946], [1.197, 8.036, 6.217], [5.581, 7.169, 13.076], [0.794, 8.129, 7.815], [0.125, 5.529, 6.663], [4.227, 6.106, 10.664], [8.999, 10.402, 8.242], [2.305, 1.253, 7.581], [10.006, 6.425, 12.508], [0.942, 1.291, 5.235], [7.701, 0.554, 7.54], [5.988, 5.991, 8.533], [3.509, 1.893, 8.488], [8.48, 2.64, 14.443], [5.81, 8.192, 10.153], [4.913, 3.236, 13.928], [0.524, 9.231, 5.365], [6.28, 6.033, 13.935], [4.31, 9.88, 14.773], [1.673, 5.524, 10.693], [8.339, 3.732, 8.311], [2.91, 6.079, 11.607], [3.242, 3.494, 8.497], [4.696, 9.592, 7.054], [5.389, 7.23, 6.284], [7.774, 2.646, 5.935], [4.857, 0.524, 6.353], [4.173, 8.086, 6.962], [8.424, 5.329, 10.69], [3.883, 7.493, 8.455], [3.593, 0.827, 5.369], [8.811, 3.93, 9.854], [0.68, 9.104, 13.486], [9.099, 6.767, 11.215], [1.544, 5.079, 7.323], [6.196, 0.616, 5.454], [2.195, 2.988, 11.088], [4.398, 2.472, 12.562], [10.021, 7.38, 10.057], [0.556, 6.672, 5.596], [9.113, 0.437, 9.755], [2.949, 5.074, 12.882], [10.387, 0.167, 5.722], [2.803, 8.039, 6.101], [2.924, 4.26, 7.092], [8.614, 1.14, 11.118], [10.269, 0.291, 7.332], [5.005, 2.714, 20.576], [8.481, 1.008, 21.06], [6.07, 4.447, 22.034], [1.799, 6.885, 17.481], [1.795, 6.194, 23.011], [5.005, 6.2, 20.594], [0.378, 3.979, 12.558], [1.402, 6.293, 19.386], [0.357, 6.338, 16.196], [3.617, 0.845, 17.196], [2.619, 2.594, 17.466], [7.578, 6.072, 19.324], [9.48, 0.945, 22.789], [7.715, 2.614, 19.287], [0.417, 0.89, 19.63], [6.068, 0.947, 22.042], [8.266, 2.695, 23.136], [3.124, 7.945, 22.973], [6.958, 6.2, 21.416], [8.26, 9.772, 14.445], [2.472, 0.706, 12.283], [1.795, 9.691, 23.015], [4.068, 7.954, 21.152], [6.958, 2.696, 21.417], [1.54, 2.68, 19.205], [8.264, 6.189, 23.131], [5.497, 3.998, 17.313], [3.002, 8.006, 19.382], [8.1, 4.134, 17.075], [0.47, 4.448, 19.691], [9.482, 4.445, 22.776], [2.294, 9.763, 17.47], [1.756, 4.178, 14.25], [3.12, 0.943, 22.962], [0.043, 2.687, 22.073], [7.539, 7.935, 17.404], [6.958, 9.697, 21.419], [8.471, 4.398, 21.019], [2.514, 6.183, 21.151], [8.263, 9.691, 23.142], [0.042, 6.193, 22.075], [0.042, 9.691, 22.084], [6.067, 7.947, 22.043], [0.755, 4.44, 23.849], [4.044, 4.455, 21.108], [4.059, 0.952, 21.117], [6.703, 2.519, 16.774], [8.992, 4.331, 18.961], [3.575, 4.516, 17.177], [7.918, 6.073, 13.804], [9.48, 7.945, 22.785], [8.824, 7.872, 19.065], [3.122, 4.447, 22.961], [0.349, 7.997, 19.77], [9.767, 9.561, 17.966], [2.516, 9.715, 21.17], [7.769, 9.716, 19.507], [1.795, 4.767, 16.19], [8.455, 9.374, 16.426], [5.017, 9.7, 20.584], [0.754, 0.945, 23.858], [8.946, 0.904, 19.003], [9.907, 6.167, 18.109], [4.807, 9.404, 16.291], [2.999, 0.898, 19.315], [1.794, 2.692, 23.009], [0.754, 7.94, 23.856], [8.414, 7.84, 21.063], [1.535, 9.676, 19.325], [2.968, 4.548, 19.141], [8.24, 0.995, 16.899], [2.499, 2.744, 21.103], [9.317, 8.0, 13.635], [3.716, 3.675, 14.964], [10.16, 2.7, 18.049], [9.804, 2.86, 15.918], [9.647, 7.884, 15.665], [3.512, 0.742, 15.173], [0.861, 0.712, 13.323], [6.508, 5.928, 17.304], [3.58, 8.055, 17.288], [7.288, 0.453, 11.816], [1.451, 6.824, 14.53], [3.203, 8.762, 14.355], [0.9, 2.302, 14.703], [10.155, 4.719, 15.044], [9.749, 1.078, 12.262], [5.465, 1.29, 17.632], [4.514, 6.289, 17.578], [9.024, 4.48, 13.374], [7.32, 0.928, 13.784], [6.23, 8.809, 12.024]]}, "structure_after_r2SCAN": {"cell_angstrom": [10.5, 10.5, 29.0], "elements": "O O Si O Si Si Si O O O O Si O O O O O O O Si O Si O Si O Si Si O O Si O Si O O O O O Si O O Si O Si Si O O Si O O O O Si Si O O O Si O Si O O O O O O O O Si O Si Si O O O O O Hf O O Hf Hf Hf O O Hf O O O O O Hf O O Hf Hf Hf Hf O O O O O Hf O Hf O O O Hf O O O O O O O Hf Hf Hf Hf Hf O Hf Hf O O O O O O Hf O O Hf O O O Hf O O Hf O O O Sc O O Sc O O Sc Sc In O O O O O O O O Sc Sc In", "tags": "10101110010010010110101010010010010000111011101000000100111001110110001011212111111121122221121212111121122121122222111111212111111121111221111111111111111111111111", "positions_angstrom": [[3.837, 1.308, 9.956], [4.858, 1.587, 7.611], [5.003, 6.92, 9.489], [4.294, 5.002, 6.689], [1.088, 3.897, 10.872], [3.222, 1.567, 11.423], [1.88, 7.682, 13.481], [9.667, 4.363, 6.093], [8.791, 8.791, 8.237], [6.318, 5.77, 15.263], [9.619, 6.216, 7.757], [8.195, 3.984, 6.714], [5.669, 2.032, 14.866], [8.882, 0.385, 5.142], [7.023, 5.058, 6.358], [10.541, 3.558, 9.68], [2.601, 3.229, 5.877], [5.257, 9.846, 13.519], [8.464, 2.692, 10.936], [2.325, 1.642, 5.978], [2.46, 7.347, 12.028], [7.65, 1.052, 5.988], [5.562, 4.181, 13.328], [9.894, 7.629, 8.493], [8.126, 7.928, 11.721], [5.708, 5.776, 6.946], [1.197, 8.036, 6.217], [5.439, 6.896, 13.073], [0.794, 8.129, 7.815], [0.125, 5.529, 6.663], [4.274, 5.984, 10.604], [8.999, 10.402, 8.242], [2.305, 1.253, 7.581], [10.085, 6.666, 12.518], [0.942, 1.291, 5.235], [7.701, 0.554, 7.54], [5.988, 5.991, 8.533], [3.509, 1.893, 8.488], [8.316, 2.311, 14.089], [5.744, 8.172, 10.133], [4.687, 2.962, 13.875], [0.524, 9.231, 5.365], [6.231, 5.644, 13.671], [4.059, 9.584, 14.577], [1.776, 5.291, 10.483], [8.339, 3.732, 8.311], [2.928, 5.879, 11.479], [3.242, 3.494, 8.497], [4.696, 9.592, 7.054], [5.389, 7.23, 6.284], [7.774, 2.646, 5.935], [4.857, 0.524, 6.353], [4.173, 8.086, 6.962], [8.668, 5.207, 10.63], [3.883, 7.493, 8.455], [3.593, 0.827, 5.369], [8.955, 3.821, 9.79], [0.814, 8.937, 13.538], [9.128, 6.705, 11.218], [1.544, 5.079, 7.323], [6.196, 0.616, 5.454], [2.08, 2.676, 11.14], [4.292, 2.112, 12.548], [10.021, 7.371, 10.051], [0.556, 6.672, 5.596], [9.15, 0.463, 9.734], [2.888, 4.855, 12.735], [10.387, 0.167, 5.722], [2.803, 8.039, 6.101], [2.924, 4.26, 7.092], [8.709, 1.005, 11.175], [10.269, 0.291, 7.332], [4.633, 2.317, 20.264], [8.119, 0.666, 20.724], [5.702, 4.049, 21.699], [1.284, 6.776, 17.156], [1.428, 5.795, 22.676], [4.664, 5.806, 20.217], [0.29, 3.988, 12.305], [1.11, 5.92, 19.0], [-0.092, 6.065, 15.888], [3.249, 0.482, 16.946], [2.235, 2.224, 17.168], [7.257, 5.688, 19.015], [9.113, 0.547, 22.454], [7.294, 2.227, 18.919], [0.097, 0.456, 19.378], [5.701, 0.548, 21.707], [7.899, 2.296, 22.801], [2.757, 7.547, 22.638], [6.59, 5.801, 21.081], [7.947, 9.621, 14.261], [2.505, 0.289, 12.046], [1.428, 9.292, 22.68], [3.698, 7.56, 20.806], [6.591, 2.298, 21.082], [1.176, 2.262, 18.898], [7.897, 5.791, 22.796], [5.244, 3.786, 17.286], [2.68, 7.593, 19.004], [7.936, 3.676, 16.773], [0.147, 4.072, 19.346], [9.114, 4.047, 22.441], [1.895, 9.43, 17.111], [1.527, 4.128, 14.054], [2.753, 0.545, 22.627], [-0.324, 2.289, 21.738], [7.186, 7.612, 17.18], [6.591, 9.299, 21.084], [8.108, 3.971, 20.68], [2.165, 5.809, 20.818], [7.896, 9.293, 22.807], [-0.325, 5.794, 21.74], [-0.325, 9.293, 21.749], [5.7, 7.549, 21.708], [0.388, 4.042, 23.514], [3.684, 4.069, 20.775], [3.698, 0.548, 20.787], [6.385, 2.196, 16.879], [8.689, 3.961, 18.646], [3.277, 4.104, 16.886], [7.721, 5.509, 13.093], [9.113, 7.547, 22.45], [8.506, 7.484, 18.785], [2.755, 4.049, 22.626], [0.008, 7.574, 19.519], [9.455, 9.181, 17.697], [2.161, 9.29, 20.832], [7.446, 9.328, 19.222], [1.411, 4.505, 16.1], [8.069, 9.045, 16.19], [4.662, 9.303, 20.241], [0.387, 0.547, 23.523], [8.649, 0.509, 18.713], [9.547, 5.79, 17.79], [4.531, 9.287, 16.128], [2.627, 0.477, 18.984], [1.426, 2.294, 22.674], [0.386, 7.541, 23.521], [8.035, 7.442, 20.75], [1.17, 9.235, 18.972], [2.653, 4.217, 18.829], [7.802, 0.573, 16.721], [2.141, 2.344, 20.774], [9.386, 8.334, 13.366], [3.426, 3.405, 14.836], [9.828, 2.236, 17.822], [9.556, 2.658, 15.602], [9.343, 7.677, 15.31], [3.025, 0.309, 14.838], [1.09, 0.521, 13.331], [6.117, 5.699, 17.076], [3.116, 7.729, 16.735], [7.279, 0.448, 11.736], [1.366, 6.417, 14.378], [3.153, 8.233, 14.369], [0.752, 2.198, 14.463], [9.861, 4.461, 14.713], [9.854, 0.684, 12.268], [4.985, 1.051, 17.571], [4.086, 5.968, 16.873], [8.81, 3.962, 12.927], [7.001, 0.774, 13.655], [6.122, 8.514, 12.048]]}, "run_times": ["melt and quench of 2 cells with the learned potential PET-MAD, 64 runs (164 atoms): 2,433 to 5,319 s each on 4 vCPUs (AMD EPYC, Intel Xeon).", "r²SCAN relaxation, 126 runs (164 atoms): 102 to 1,076 s each on 16 vCPUs (AMD EPYC, Intel Xeon).", "HSE06 single point, 4 runs (164 atoms): 652 to 1,494 s each on 16 vCPUs (AMD EPYC, Intel Xeon)."]}